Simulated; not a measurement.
{"material": "Pd(001) on C(110) (diamond structure)", "family": "metal films on covalent crystals", "design": {"metal": "Pd(001)", "substrate": "diamond(110)"}, "interface": "Pd(001) on C(110) (diamond structure)", "metal_structure": "fcc", "model": "A clean film on a clean face, at 0 K. It is strained to a common cell with at least six of its atoms to a layer, and never to a smaller one or a multiple of that, even where the two lattices match, so it usually meets the face at many different sites. The work of adhesion is the work to part them, or twice the metal's surface energy if that is less. The contact angle follows from it by the Young–Dupré equation.", "method": "r²SCAN+rVV10 with PAW at 450 eV, in the DFT code. The learned potential PET-MAD searched for the face's reconstruction and the film's placing, and DFT relaxed the lowest that it found, with the ceramic's lower half held and the film's outer layers rigid. There is no dipole correction. Each material's crystal and surface energy, and an insulator's band edges, were calculated once beforehand, and aren't among this design's timed runs.", "check_against_measurements": {"summary": "This method failed its check. The work of adhesion was compared with published wetting, mostly read at second hand. Nearly all is of liquid drops, whose works were divided by 0.78, the median ratio of the liquids' measured tensions to the calculated surface energies. On 27 pairs, changes were 0.65 J/m² off, where 0.45 was allowed and predicting none gives 0.61, and the values were 0.7 J/m² too high on average, perhaps because the measured faces were oxidised. Changes of metal on one crystal were 0.44 off, against 0.70, and changes of crystal 0.92, against 0.36. The angle was not scored, and the height and the barrier are unchecked. Only six of the listed crystals were compared, and no film of Sb, Bi or a compound.", "properties": {}}, "known_limit": "The work to part is the strained film's, while the metal's surface energy is the unstrained one. The contact angle, the cap on the work of adhesion and any interface energy therefore mix the two, and may be biased where the strain changes the film's area by over 5%, as it does in this cell. The size of that bias wasn't calculated.", "work_of_adhesion_J_per_m2": 4.2, "work_to_part_J_per_m2": 4.24, "work_to_part_before_sides_relax_J_per_m2": 5.11, "work_to_part_by_PET_MAD_J_per_m2": 3.43, "given_back_as_sides_relax_J_per_m2": {"film": 0.12, "ceramic": 0.75}, "contact_angle_degrees": 0, "metal_surface_energy_J_per_m2": 2.1, "ceramic_surface_energy_mean_of_both_faces_J_per_m2": 5.98, "first_layer_above_highest_ceramic_atom_angstrom": 1.75, "first_layer_to_nearest_ceramic_atom": {"Pd–C": {"least_angstrom": 2.09, "mean_angstrom": 2.13, "film_atoms": 9, "film_atoms_near_the_least": 9, "near_means_within_angstrom": 0.35}}, "in_the_top_angstrom_of_a_cell_of_the_bare_face": "4 C", "area_angstrom2": 71.6, "film_principal_strains": [0.0557, -0.0047], "angle_as_laid_between_film_shortest_in_plane_bond_and_face_shortest_repeat_degrees": 11.4, "k_mesh": [4, 2, 1], "electron_barrier_with_HSE06_edges_eV": 3.91, "ceramic_HSE06_gap_on_its_mesh_eV": 5.34, "barrier_range_over_the_middle_atoms_eV": 0.21, "barrier_definition": "The bulk's HSE06 conduction edge, lined up on the electrostatic potential at the slab's middle atoms, less the slab's r²SCAN+rVV10 Fermi level. The range is the span of those atoms' line-ups. That span is between single sites of a thin, relaxed slab, and isn't the mean's error. In 173 test designs the innermost atoms alone moved the mean by at most about 0.25 eV.", "bulk_HSE06_and_r2SCAN_edges_seconds_on_16_CPUs": 7, "structure_relaxed_by_PET_MAD": {"cell_angstrom": [[5.032, 3.558, 0.0], [-5.032, 10.674, 0.0], [0.0, 0.0, 25.899]], "elements": ["C", "C", "C", "C", "C", "C", "C", "C", "C", "C", "C", "C", "C", "C", "C", "C", "C", "C", "C", "C", "C", "C", "C", "C", "C", "C", "C", "C", "C", "C", "C", "C", "C", "C", "C", "C", "C", "C", "C", "C", "C", "C", "C", "C", "C", "C", "C", "C", "C", "C", "C", "C", "C", "C", "C", "C", "C", "C", "C", "C", "C", "C", "C", "C", "C", "C", "C", "C", "C", "C", "C", "C", "C", "C", "C", "C", "C", "C", "C", "C", "C", "C", "C", "C", "C", "C", "C", "C", "C", "C", "C", "C", "C", "C", "C", "C", "C", "C", "C", "C", "C", "C", "C", "C", "C", "C", "C", "C", "C", "C", "C", "C", "Pd", "Pd", "Pd", "Pd", "Pd", "Pd", "Pd", "Pd", "Pd", "Pd", "Pd", "Pd", "Pd", "Pd", "Pd", "Pd", "Pd", "Pd", "Pd", "Pd", "Pd", "Pd", "Pd", "Pd", "Pd", "Pd", "Pd", "Pd", "Pd", "Pd", "Pd", "Pd", "Pd", "Pd", "Pd", "Pd"], "positions_angstrom": [[3.774, 2.775, 5.503], [-1.258, 2.775, 5.503], [-1.258, 6.333, 5.503], [-1.258, 9.891, 5.503], [1.258, 2.775, 5.503], [1.258, 6.333, 5.503], [1.258, 9.891, 5.503], [-3.774, 9.891, 5.503], [-2.516, 10.569, 5.5], [2.516, 3.453, 5.5], [2.516, 7.011, 5.5], [-2.516, 7.011, 5.5], [0.0, 14.127, 5.5], [0.0, 3.453, 5.5], [0.0, 7.011, 5.5], [0.0, 10.569, 5.5], [0.0, 0.923, 6.558], [0.0, 4.481, 6.558], [0.0, 8.039, 6.558], [0.0, 11.598, 6.558], [-2.516, 11.598, 6.558], [2.516, 4.481, 6.558], [2.516, 8.039, 6.558], [-2.516, 8.039, 6.558], [-1.258, 12.419, 6.558], [3.774, 5.303, 6.558], [-1.258, 5.303, 6.558], [-1.258, 8.861, 6.558], [1.258, 1.745, 6.558], [1.258, 5.303, 6.558], [1.258, 8.861, 6.558], [-3.774, 8.861, 6.558], [3.774, 2.672, 7.852], [-1.258, 2.672, 7.852], [-1.258, 6.23, 7.852], [-1.258, 9.788, 7.852], [1.258, 2.672, 7.852], [1.258, 6.23, 7.852], [1.258, 9.788, 7.852], [-3.774, 9.788, 7.852], [-2.516, 10.671, 7.852], [2.516, 3.555, 7.852], [2.516, 7.113, 7.852], [-2.516, 7.113, 7.852], [0.0, 14.229, 7.852], [0.0, 3.555, 7.852], [0.0, 7.113, 7.852], [0.0, 10.671, 7.852], [0.0, 0.89, 9.108], [0.0, 4.448, 9.108], [-0.0, 8.006, 9.108], [-0.0, 11.564, 9.108], [-2.516, 11.564, 9.108], [2.516, 4.448, 9.108], [2.516, 8.006, 9.108], [-2.516, 8.006, 9.108], [1.258, 1.779, 9.108], [1.258, 5.337, 9.108], [1.258, 8.895, 9.108], [-3.774, 8.895, 9.108], [-1.258, 12.453, 9.108], [3.774, 5.337, 9.108], [-1.258, 5.337, 9.108], [-1.258, 8.895, 9.108], [3.776, 2.669, 10.386], [-1.256, 2.675, 10.363], [-1.261, 6.23, 10.35], [-1.26, 9.782, 10.376], [1.262, 2.674, 10.377], [1.257, 6.232, 10.35], [1.255, 9.785, 10.362], [-3.774, 9.781, 10.385], [-2.519, 10.674, 10.386], [2.518, 3.561, 10.375], [2.518, 7.113, 10.35], [-2.518, 7.109, 10.363], [0.0, 14.236, 10.384], [0.003, 3.558, 10.361], [0.001, 7.11, 10.35], [-0.004, 10.669, 10.378], [-0.007, 0.943, 11.669], [-0.01, 4.483, 11.601], [0.008, 7.996, 11.613], [0.007, 11.551, 11.681], [-2.511, 11.584, 11.686], [2.503, 4.496, 11.627], [2.518, 8.02, 11.591], [-2.504, 7.987, 11.649], [1.25, 1.793, 11.68], [1.25, 5.347, 11.611], [1.268, 8.86, 11.602], [-3.768, 8.842, 11.67], [-1.264, 12.434, 11.686], [3.762, 5.356, 11.648], [-1.26, 5.323, 11.59], [-1.246, 8.847, 11.628], [3.745, 2.78, 12.836], [-1.287, 2.762, 12.854], [-1.22, 6.214, 12.825], [-1.225, 9.752, 12.859], [1.211, 2.795, 12.859], [1.274, 6.285, 12.83], [1.309, 9.747, 12.844], [-3.778, 9.843, 12.808], [-2.487, 10.562, 12.833], [2.482, 3.592, 12.86], [2.48, 7.126, 12.826], [-2.484, 7.022, 12.855], [0.004, 14.173, 12.809], [-0.051, 3.596, 12.842], [-0.014, 7.055, 12.831], [0.047, 10.546, 12.857], [1.128, 11.127, 14.638], [0.632, 13.781, 14.785], [0.113, 16.434, 14.628], [-0.54, 19.227, 14.444], [-1.017, 22.313, 14.436], [3.302, 14.282, 14.774], [2.986, 16.84, 14.772], [-2.779, 15.927, 14.436], [-3.248, 19.012, 14.444], [0.128, 9.386, 16.534], [-0.465, 12.157, 16.654], [-1.089, 15.025, 16.584], [-1.682, 17.732, 16.486], [-2.096, 20.502, 16.485], [2.34, 12.533, 16.586], [1.714, 15.401, 16.652], [1.124, 18.164, 16.533], [0.628, 20.893, 16.448], [1.185, 11.01, 18.453], [0.626, 13.777, 18.453], [0.067, 16.544, 18.453], [-0.492, 19.312, 18.453], [-1.051, 22.079, 18.453], [3.422, 14.172, 18.453], [2.862, 16.94, 18.453], [-2.729, 16.149, 18.453], [-3.288, 18.916, 18.453], [0.067, 9.428, 20.399], [-0.492, 12.196, 20.399], [-1.051, 14.963, 20.399], [-1.61, 17.73, 20.399], [-2.17, 20.498, 20.399], [2.303, 12.591, 20.399], [1.744, 15.358, 20.399], [1.185, 18.126, 20.399], [0.626, 20.893, 20.399]]}, "structure_relaxed_by_DFT": {"cell_angstrom": [[5.032, 3.558, 0.0], [-5.032, 10.674, 0.0], [0.0, 0.0, 25.899]], "elements": ["C", "C", "C", "C", "C", "C", "C", "C", "C", "C", "C", "C", "C", "C", "C", "C", "C", "C", "C", "C", "C", "C", "C", "C", "C", "C", "C", "C", "C", "C", "C", "C", "C", "C", "C", "C", "C", "C", "C", "C", "C", "C", "C", "C", "C", "C", "C", "C", "C", "C", "C", "C", "C", "C", "C", "C", "C", "C", "C", "C", "C", "C", "C", "C", "C", "C", "C", "C", "C", "C", "C", "C", "C", "C", "C", "C", "C", "C", "C", "C", "C", "C", "C", "C", "C", "C", "C", "C", "C", "C", "C", "C", "C", "C", "C", "C", "C", "C", "C", "C", "C", "C", "C", "C", "C", "C", "C", "C", "C", "C", "C", "C", "Pd", "Pd", "Pd", "Pd", "Pd", "Pd", "Pd", "Pd", "Pd", "Pd", "Pd", "Pd", "Pd", "Pd", "Pd", "Pd", "Pd", "Pd", "Pd", "Pd", "Pd", "Pd", "Pd", "Pd", "Pd", "Pd", "Pd", "Pd", "Pd", "Pd", "Pd", "Pd", "Pd", "Pd", "Pd", "Pd"], "positions_angstrom": [[3.774, 2.775, 5.503], [-1.258, 2.775, 5.503], [-1.258, 6.333, 5.503], [-1.258, 9.891, 5.503], [1.258, 2.775, 5.503], [1.258, 6.333, 5.503], [1.258, 9.891, 5.503], [-3.774, 9.891, 5.503], [-2.516, 10.569, 5.5], [2.516, 3.453, 5.5], [2.516, 7.011, 5.5], [-2.516, 7.011, 5.5], [0.0, 14.127, 5.5], [0.0, 3.453, 5.5], [0.0, 7.011, 5.5], [0.0, 10.569, 5.5], [0.0, 0.923, 6.558], [0.0, 4.481, 6.558], [0.0, 8.039, 6.558], [0.0, 11.598, 6.558], [-2.516, 11.598, 6.558], [2.516, 4.481, 6.558], [2.516, 8.039, 6.558], [-2.516, 8.039, 6.558], [-1.258, 12.419, 6.558], [3.774, 5.303, 6.558], [-1.258, 5.303, 6.558], [-1.258, 8.861, 6.558], [1.258, 1.745, 6.558], [1.258, 5.303, 6.558], [1.258, 8.861, 6.558], [-3.774, 8.861, 6.558], [3.774, 2.672, 7.852], [-1.258, 2.672, 7.852], [-1.258, 6.23, 7.852], [-1.258, 9.788, 7.852], [1.258, 2.672, 7.852], [1.258, 6.23, 7.852], [1.258, 9.788, 7.852], [-3.774, 9.788, 7.852], [-2.516, 10.671, 7.852], [2.516, 3.555, 7.852], [2.516, 7.113, 7.852], [-2.516, 7.113, 7.852], [0.0, 14.229, 7.852], [0.0, 3.555, 7.852], [0.0, 7.113, 7.852], [0.0, 10.671, 7.852], [0.0, 0.89, 9.108], [0.0, 4.448, 9.108], [0.0, 8.006, 9.108], [0.0, 11.564, 9.108], [-2.516, 11.564, 9.108], [2.516, 4.448, 9.108], [2.516, 8.006, 9.108], [-2.516, 8.006, 9.108], [1.258, 1.779, 9.108], [1.258, 5.337, 9.108], [1.258, 8.895, 9.108], [-3.774, 8.895, 9.108], [-1.258, 12.453, 9.108], [3.774, 5.337, 9.108], [-1.258, 5.337, 9.108], [-1.258, 8.895, 9.108], [3.776, 2.671, 10.383], [-1.255, 2.677, 10.364], [-1.261, 6.23, 10.354], [-1.26, 9.78, 10.375], [1.262, 2.675, 10.375], [1.257, 6.233, 10.354], [1.254, 9.783, 10.364], [-3.774, 9.782, 10.382], [-2.518, 10.672, 10.383], [2.518, 3.562, 10.374], [2.519, 7.113, 10.354], [-2.519, 7.108, 10.364], [0.0, 14.235, 10.382], [0.004, 3.56, 10.364], [0.0, 7.11, 10.354], [-0.004, 10.667, 10.375], [-0.004, 0.939, 11.656], [-0.006, 4.484, 11.604], [0.006, 7.996, 11.614], [0.004, 11.554, 11.667], [-2.514, 11.585, 11.673], [2.508, 4.496, 11.627], [2.518, 8.017, 11.596], [-2.509, 7.989, 11.644], [1.253, 1.789, 11.667], [1.252, 5.346, 11.614], [1.264, 8.858, 11.605], [-3.771, 8.846, 11.657], [-1.26, 12.433, 11.673], [3.767, 5.354, 11.644], [-1.261, 5.325, 11.596], [-1.25, 8.846, 11.628], [3.75, 2.766, 12.808], [-1.273, 2.754, 12.835], [-1.23, 6.22, 12.822], [-1.235, 9.771, 12.824], [1.225, 2.777, 12.831], [1.27, 6.274, 12.827], [1.295, 9.755, 12.827], [-3.778, 9.837, 12.79], [-2.493, 10.578, 12.808], [2.492, 3.572, 12.825], [2.488, 7.122, 12.822], [-2.5, 7.031, 12.835], [0.003, 14.182, 12.79], [-0.038, 3.588, 12.826], [-0.012, 7.068, 12.827], [0.033, 10.565, 12.831], [1.171, 11.123, 14.597], [0.626, 13.782, 14.744], [0.075, 16.443, 14.593], [-0.537, 19.268, 14.464], [-1.0, 22.232, 14.476], [3.364, 14.262, 14.72], [2.916, 16.863, 14.718], [-2.786, 16.01, 14.476], [-3.245, 18.975, 14.465], [0.116, 9.418, 16.502], [-0.472, 12.179, 16.61], [-1.088, 15.01, 16.547], [-1.659, 17.732, 16.473], [-2.123, 20.509, 16.473], [2.337, 12.556, 16.548], [1.721, 15.389, 16.609], [1.132, 18.147, 16.502], [0.625, 20.899, 16.458], [1.184, 11.016, 18.405], [0.625, 13.783, 18.405], [0.066, 16.551, 18.405], [-0.494, 19.318, 18.405], [-1.053, 22.085, 18.405], [3.42, 14.179, 18.405], [2.861, 16.946, 18.405], [-2.73, 16.155, 18.405], [-3.289, 18.923, 18.405], [0.066, 9.434, 20.35], [-0.494, 12.202, 20.35], [-1.053, 14.969, 20.35], [-1.612, 17.737, 20.35], [-2.171, 20.504, 20.35], [2.302, 12.597, 20.35], [1.743, 15.365, 20.35], [1.184, 18.132, 20.35], [0.625, 20.899, 20.35]]}, "work_of_adhesion_is_capped": "The calculated work to part is larger than the metal's own work of cohesion, so the work of adhesion is the latter. The work to part is the interface's, and a margin of under about 0.1 J/m² doesn't settle which would break first.", "run_times": ["search of a film's placings with PET-MAD (148 atoms): 63 s on 16 vCPUs (AMD EPYC).", "r²SCAN+rVV10 relaxation of a slab, 5 runs (36 to 148 atoms): 49 to 317 s each on 16 vCPUs (AMD EPYC, Intel Xeon).", "r²SCAN+rVV10 levels of a slab (148 atoms): 160 s on 16 vCPUs (Intel Xeon)."]}